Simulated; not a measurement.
{"formula": "ZnInGaO4", "crystal": "ordered InGaZnO4", "space_group": "R3m", "property": "how much a point defect lowers the lattice thermal conductivity", "of": {"defect": "W on In's site", "site": "3a (0, 0, 0.2153)", "charge": 3, "unpaired_electrons": 0, "guest's_distance_from_that_site_in_r²SCAN_Å": 0.14, "masses_amu": {"W": 183.8, "In": 114.8}, "1e20_per_cm3_as_percent_of_the_atoms": 0.12}, "series": ["Defects on In's site in ordered InGaZnO4, at a charge of +3, as scatterers of heat", "W on In's site in ordered InGaZnO4, at each charge, as a scatterer of heat", "W on In's site in different crystals, at a charge of +3, as a scatterer of heat"], "method": {"programs": "VASP 6.6.1 for the forces, phono3py 4.13 for three-phonon scattering and the Boltzmann equation, FourPhonon 1.3 for four-phonon scattering, and our own scripts for the sum over the three lowest branches, isotope scattering (by Tamura's formula), relaxations, force constants and T-matrix", "steps": ["The defect's spin and starting structure were taken from a separate search of ours in VASP, among several structures. By that search's energies in r²SCAN, set against HSE06's band edges, this is its stable charge for Fermi levels from 0 to 1.95 eV above the valence-band top, in a gap of 3.03 eV.", "It was relaxed in r²SCAN in supercells of 63 and 175 sites, and from r²SCAN's structure in HSE06 and in PBEsol in 63, each at that method's own lattice constants, in a uniform background charge. Its distances and stretching constants are given for the large supercell in r²SCAN, and for the small one in the other two.", "In each of those, force constants were calculated for the guest and its first neighbours, and for any far-moved or spin-bearing atoms and their neighbours, by moves of ±0.02 Å, with symmetry used for equivalent atoms. In r²SCAN's small supercell that was done for the nearest 14 atoms, out to about the second neighbours, and every method takes the outer ones' part from there. HSE06 and PBEsol take the change from the small supercell to the large one from r²SCAN. Further out, to about 9 Å, the change in the force constants comes from the defect's strain and the pure crystal's third-order constants.", "Each phonon's rate of scattering is the T-matrix's, which holds to all orders for one defect in an endless crystal (after Mingo and others, 2010). It's averaged over the defect's orientations, multiplied by the concentration, and added to the phonon's other rates. A rate that is given for a frequency is a weighted mean over the phonons within about 12% of it, each scaled to it as the fourth power (or within about 20% and as the square, for the pure crystal's). So near a sharp resonance it can be far from the rate at that very frequency. Mass and bonds interfere, so their separate parts don't add up to the whole. A resonance here is a frequency at which one scattering channel's phase shift rises through an odd multiple of π/2, where that channel scatters as strongly as it can. It may be sharp or very broad, and is counted only if the shift goes on by at least 0.1π before it falls back. The shifts are found with the crystal's spectrum smoothed over about 0.2% of its highest frequency, so a resonance that needs a sharper feature of that spectrum, such as a flat band's edge, isn't counted. In 200 tests on coarser grids of frequencies and wavevectors, 96% gave the same result within 3%. In the others the lowest resonance moved by up to 60%, or was found on only one grid.", "The pure crystal was relaxed in each method, at 0 K and with no thermal expansion. HSE06's was relaxed in r²SCAN with the hybrid's change in the forces and stress added, as found in a supercell of 63 atoms.", "Its harmonic force constants come from moving each atom by ±0.02 Å, in r²SCAN in a supercell of 224 atoms. HSE06's and PBEsol's are those, plus the method's own difference from r²SCAN in 63 atoms. Each supercell has one k-point, away from Γ, and a cutoff of 420 eV. The dipoles' long-range part has VASP's Born charges in PBEsol, and the electronic permittivity in r²SCAN from our DFT code. It's multiplied by 1.07 in HSE06 and 0.89 in PBEsol, as fitted to their distant force constants.", "Its third- and fourth-order constants were fitted to the forces in small, randomly shaken supercells, in r²SCAN and in PBEsol. HSE06 has no fit of its own. It takes r²SCAN's, with the third order multiplied by 0.97, the ratio of the two methods' cubic forces in one shaken supercell.", "The conductivity is the lattice's alone, with three-phonon, four-phonon and natural isotope scattering, and is a mean over directions unless one is named. Relaxation times were summed over a mesh of 4,761 wavevectors, except in the three lowest branches, which our own script summed over 6,000 distinct ones that crowd towards Γ. There the three- and four-phonon rates are interpolated, with the three-phonon ones near Γ calculated on meshes two and four times as fine. For longer waves than were calculated, both are taken to fall as the square of the frequency. What the full solution of the Boltzmann equation adds to the relaxation times' result was taken from a mesh of 729 wavevectors, and the tunnelling between branches was added."], "known_error": "This method missed our pass mark against measurements at 300 K. For 11 impurities that give few free carriers, r²SCAN's added thermal resistivity is typically off by a factor of 1.6, either way, where the mark was 1.5. The worst three are off by 2.5 to 3, and the conductivity itself typically by 22%. Of 21 pairs of their samples that differ clearly, 15 are in the right order. A twelfth impurity gave no result. No oxide is in that check. It's much worse for dopants that give free carriers. For five in Si, 3C-SiC and GaN, the measured added resistivity is typically four times r²SCAN's, and can be far more, probably because the carriers' own scattering is left out. So these values aren't those of a crystal with that many free carriers. The change in the force constants is cut off beyond the nearest atoms, in every method alike. Against r²SCAN's own forces for a frozen sound wave, on ten dopants, that put the bonds' part of the scattering off by about 10% in the middle of the acoustic band, and by a typical factor of 1.5 (2.7 at worst) at the lowest frequencies tested, either way. Against published calculations of 12 defects, r²SCAN's added resistivity is within 40% for nine. For three shallow dopants it's about two to four times smaller than theirs, which we haven't explained."}, "results": {"r²SCAN": {"mean_conductivity_at_300_K_without_free_carriers_W_per_m_K": {"pure": 24.6, "1e17 per cm³": 24.6, "1e18 per cm³": 24.4, "1e19 per cm³": 22.6, "1e20 per cm³": 16.0, "1e21 per cm³": 7.78}, "defects_per_cm3_that_lower_it_by": {"a tenth": 1.3e+19, "half": 2.6e+20}, "with_1e20_defects_per_cm3": {"fall_at_300_K_percent": 35, "added_thermal_resistivity_at_300_K_m_K_per_kW": 22, "conductivity_at_300_K_with_part_of_the_scattering_W_per_m_K": {"the change of mass alone": 22.8, "the change of the bonds alone": 16.6}, "other_conductivities_W_per_m_K": {"across c, at 300 K": {"pure": 27.8, "with_defects": 17.6}, "along c, at 300 K": {"pure": 18.2, "with_defects": 13.0}, "at 200 K": {"pure": 43.5, "with_defects": 24.0}, "at 400 K": {"pure": 17.2, "with_defects": 12.3}, "at 600 K": {"pure": 10.6, "with_defects": 8.34}, "with boundaries that limit free paths to 20 nm, at 300 K": {"pure": 5.76, "with_defects": 4.34}, "with boundaries that limit free paths to 100 nm, at 300 K": {"pure": 10.4, "with_defects": 6.6}, "with boundaries that limit free paths to 1000 nm, at 300 K": {"pure": 17.0, "with_defects": 9.92}}, "below_which_half_of_the_heat_is_carried_by_relaxation_times_at_300_K": {"frequency_THz": {"pure": 1.7}, "free_path_nm": {"pure": 180}}, "mean_scattering_rates_of_phonons_at_300_K_per_ns": {"0.5 THz": {"by_the_defects": 0.13, "by_their_mass_alone": 0.0059, "by_their_bonds_alone": 0.13, "in_the_pure_crystal": 1.8}, "1 THz": {"by_the_defects": 2.3, "by_their_mass_alone": 0.1, "by_their_bonds_alone": 2.0, "in_the_pure_crystal": 8.0}, "1.5 THz": {"by_the_defects": 49, "by_their_mass_alone": 0.69, "by_their_bonds_alone": 21, "in_the_pure_crystal": 21}, "2 THz": {"by_the_defects": 170, "by_their_mass_alone": 5.5, "by_their_bonds_alone": 160, "in_the_pure_crystal": 37}, "3 THz": {"by_the_defects": 100, "by_their_mass_alone": 14, "by_their_bonds_alone": 100, "in_the_pure_crystal": 130}, "4 THz": {"by_the_defects": 130, "by_their_mass_alone": 28, "by_their_bonds_alone": 130, "in_the_pure_crystal": 170}}}, "lowest_resonance": {"frequency_THz": 1.6}, "the_guest's_neighbours": [{"to": "3 O", "distance_Å": 1.9, "stretching_constant_eV_per_Å2": 13.0}, {"to": "3 O", "distance_Å": 2.0, "stretching_constant_eV_per_Å2": 4.5}], "In's_neighbours_in_the_pure_crystal": [{"to": "6 O", "distance_Å": 2.19, "stretching_constant_eV_per_Å2": 4.3}], "principal_stiffnesses_against_moving_that_atom_alone_eV_per_Å2": {"W": [24.0, 35.4, 35.4], "In in the pure crystal": [10.3, 19.5, 19.5]}}, "HSE06": {"mean_conductivity_at_300_K_without_free_carriers_W_per_m_K": {"pure": 25.5, "1e17 per cm³": 25.5, "1e18 per cm³": 25.2, "1e19 per cm³": 23.0, "1e20 per cm³": 15.9, "1e21 per cm³": 7.64}, "defects_per_cm3_that_lower_it_by": {"a tenth": 1.1e+19, "half": 2.2e+20}, "with_1e20_defects_per_cm3": {"fall_at_300_K_percent": 38, "added_thermal_resistivity_at_300_K_m_K_per_kW": 24, "conductivity_at_300_K_with_part_of_the_scattering_W_per_m_K": {"the change of mass alone": 23.6, "the change of the bonds alone": 16.4}, "other_conductivities_W_per_m_K": {"across c, at 300 K": {"pure": 28.7, "with_defects": 17.4}, "along c, at 300 K": {"pure": 19.1, "with_defects": 13.0}, "at 200 K": {"pure": 44.8, "with_defects": 23.5}, "at 400 K": {"pure": 17.8, "with_defects": 12.2}, "at 600 K": {"pure": 11.0, "with_defects": 8.39}, "with boundaries that limit free paths to 20 nm, at 300 K": {"pure": 5.88, "with_defects": 4.36}, "with boundaries that limit free paths to 100 nm, at 300 K": {"pure": 10.7, "with_defects": 6.53}, "with boundaries that limit free paths to 1000 nm, at 300 K": {"pure": 17.4, "with_defects": 9.61}}, "below_which_half_of_the_heat_is_carried_by_relaxation_times_at_300_K": {"frequency_THz": {"pure": 1.7}, "free_path_nm": {"pure": 180}}, "mean_scattering_rates_of_phonons_at_300_K_per_ns": {"0.5 THz": {"by_the_defects": 0.15, "by_their_mass_alone": 0.0056, "by_their_bonds_alone": 0.14, "in_the_pure_crystal": 1.7}, "1 THz": {"by_the_defects": 2.7, "by_their_mass_alone": 0.099, "by_their_bonds_alone": 2.4, "in_the_pure_crystal": 8.2}, "1.5 THz": {"by_the_defects": 110, "by_their_mass_alone": 0.67, "by_their_bonds_alone": 53, "in_the_pure_crystal": 20}, "2 THz": {"by_the_defects": 190, "by_their_mass_alone": 4.3, "by_their_bonds_alone": 150, "in_the_pure_crystal": 35}, "3 THz": {"by_the_defects": 96, "by_their_mass_alone": 15, "by_their_bonds_alone": 98, "in_the_pure_crystal": 120}, "4 THz": {"by_the_defects": 140, "by_their_mass_alone": 29, "by_their_bonds_alone": 130, "in_the_pure_crystal": 170}}}, "lowest_resonance": {"frequency_THz": 1.5}, "the_guest's_neighbours": [{"to": "1 O", "distance_Å": 1.88, "stretching_constant_eV_per_Å2": 14.6}, {"to": "2 O"}, {"to": "2 O", "stretching_constant_eV_per_Å2": 6.0}, {"to": "1 O"}], "In's_neighbours_in_the_pure_crystal": [{"to": "6 O", "distance_Å": 2.19, "stretching_constant_eV_per_Å2": 4.1}], "principal_stiffnesses_against_moving_that_atom_alone_eV_per_Å2": {"W": [24.7, 36.2, 36.6], "In in the pure crystal": [10.3, 19.5, 19.5]}}, "PBEsol": {"mean_conductivity_at_300_K_without_free_carriers_W_per_m_K": {"pure": 23.3, "1e17 per cm³": 23.3, "1e18 per cm³": 23.0, "1e19 per cm³": 21.3, "1e20 per cm³": 14.9, "1e21 per cm³": 7.23}, "defects_per_cm3_that_lower_it_by": {"a tenth": 1.2e+19, "half": 2.5e+20}, "with_1e20_defects_per_cm3": {"fall_at_300_K_percent": 36, "added_thermal_resistivity_at_300_K_m_K_per_kW": 24, "conductivity_at_300_K_with_part_of_the_scattering_W_per_m_K": {"the change of mass alone": 21.6, "the change of the bonds alone": 15.4}, "other_conductivities_W_per_m_K": {"across c, at 300 K": {"pure": 26.2, "with_defects": 16.3}, "along c, at 300 K": {"pure": 17.5, "with_defects": 12.2}, "at 200 K": {"pure": 41.0, "with_defects": 22.3}, "at 400 K": {"pure": 16.3, "with_defects": 11.4}, "at 600 K": {"pure": 10.2, "with_defects": 7.91}, "with boundaries that limit free paths to 20 nm, at 300 K": {"pure": 5.48, "with_defects": 4.1}, "with boundaries that limit free paths to 100 nm, at 300 K": {"pure": 9.81, "with_defects": 6.15}, "with boundaries that limit free paths to 1000 nm, at 300 K": {"pure": 16.0, "with_defects": 9.2}}, "below_which_half_of_the_heat_is_carried_by_relaxation_times_at_300_K": {"frequency_THz": {"pure": 1.6}, "free_path_nm": {"pure": 190}}, "mean_scattering_rates_of_phonons_at_300_K_per_ns": {"0.5 THz": {"by_the_defects": 0.16, "by_their_mass_alone": 0.0065, "by_their_bonds_alone": 0.15, "in_the_pure_crystal": 1.9}, "1 THz": {"by_the_defects": 2.9, "by_their_mass_alone": 0.12, "in_the_pure_crystal": 8.4}, "1.5 THz": {"by_the_defects": 93, "by_their_mass_alone": 0.79, "by_their_bonds_alone": 48, "in_the_pure_crystal": 22}, "2 THz": {"by_the_defects": 200, "by_their_mass_alone": 10, "by_their_bonds_alone": 190, "in_the_pure_crystal": 40}, "3 THz": {"by_the_defects": 99, "by_their_mass_alone": 15, "by_their_bonds_alone": 100, "in_the_pure_crystal": 120}, "4 THz": {"by_the_defects": 120, "by_their_mass_alone": 21, "by_their_bonds_alone": 120, "in_the_pure_crystal": 190}}}, "lowest_resonance": {"frequency_THz": 1.5}, "the_guest's_neighbours": [{"to": "1 O", "distance_Å": 1.9, "stretching_constant_eV_per_Å2": 13.1}, {"to": "2 O"}, {"to": "2 O"}, {"to": "1 O"}], "In's_neighbours_in_the_pure_crystal": [{"to": "6 O", "distance_Å": 2.19, "stretching_constant_eV_per_Å2": 4.1}], "principal_stiffnesses_against_moving_that_atom_alone_eV_per_Å2": {"W": [23.6, 34.4, 34.5], "In in the pure crystal": [9.7, 18.4, 18.4]}}}, "structure": {"host": {"cell_in_Å": {"r²SCAN": {"a": 3.317, "c": 25.809}, "HSE06": {"a": 3.313, "c": 25.837}, "PBEsol": {"a": 3.317, "c": 25.791}}, "sites_in_r²SCAN": [["Zn", "3a", 0.0, 0.0, -0.0004], ["In", "3a", 0.0, 0.0, 0.2153], ["Ga", "3a", 0.0, 0.0, 0.4313], ["O", "3a", 0.0, 0.0, 0.0973], ["O", "3a", 0.0, 0.0, 0.3548], ["O", "3a", 0.0, 0.0, 0.507], ["O", "3a", 0.0, 0.0, 0.9232]], "starting_structure": "a calculated one from the Materials Project"}, "the_guest's_place_in_r²SCAN_as_fractions_of_the_cell": [0.0, 0.0, 0.221], "nearby_atoms_in_r²SCAN_in_Å_from_the_guest_with_x_along_a_and_y_in_the_plane_of_a_and_b": [["W", 0.0, 0.0, 0.0], ["O", -1.42, 0.82, 0.96], ["O", 0.0, -1.64, 0.96], ["O", 1.42, 0.82, 0.96], ["O", -1.42, -0.82, -1.14], ["O", 0.0, 1.64, -1.14], ["O", 1.42, -0.82, -1.14], ["O", 0.0, 0.0, -3.29], ["In", 1.66, 2.92, -0.18], ["In", 3.36, -0.02, -0.18], ["In", 1.7, -2.9, -0.18], ["In", -1.67, 2.92, -0.18], ["In", -3.36, -0.02, -0.18], ["In", -1.7, -2.9, -0.18], ["O", 0.0, 0.0, 3.51]]}, "notes": {"on all the methods": ["These values are for this defect alone, spread at random, with no clusters or precipitates. The higher concentrations may be far more than the crystal can dissolve.", "A charged defect comes with free carriers or with other defects that balance its charge, and their own scattering is left out, as is any heat that carriers conduct. For a shallow dopant, the free carriers can scatter more than the dopant does.", "The charge's pull on the ions is included only within the supercell. In 16 tests in r²SCAN, carrying it on to 11 Å by Coulomb's law typically raised the added resistivity by about 10% (from −4 to +21%), so it's probably a little low here, unless other charges screen that pull. The rates at the lowest frequencies typically rose by half, and at most nearly threefold, while some others fell. In 56 more tests it moved the lowest resonance by over 10% in about a tenth, and at most by a factor of two.", "In r²SCAN the defect has less symmetry in the small supercell than in the large one. So where HSE06 and PBEsol split neighbours or stiffnesses that are alike in r²SCAN, that's probably their small supercell's doing.", "Spin–orbit coupling is left out.", "In r²SCAN, the added resistivity at 1e20 per cm³ changes by 0.19% without the finest mesh of wavevectors, by relaxation times, and by 19% if the second neighbours' own force constants come from the strain alone. So the change in the bonds reaches far, and some of it probably lies beyond the atoms that were moved.", "The real material's atoms are disordered, which scatters phonons strongly. This ordered model conducts much better, so a defect lowers its conductivity by a larger share.", "The pure crystal's own force constants and scattering rates were calculated once beforehand, in 1,491 core-hours, which the runs below leave out.", "VASP prints its BRMIX warning once in a charged cell's first, rough run, since that starts from neutral atoms' density. That one is harmless."]}, "run_times": ["r²SCAN relaxation in VASP (63 atoms): 1,423 s on 16 vCPUs (AMD EPYC).", "r²SCAN force constants in VASP, 2 runs (63 atoms): 3,026 to 3,604 s each on 16 vCPUs (AMD EPYC).", "the change in the force constants, and the supercell's stability, 4 runs: 1 to 2 s each on 4 vCPUs (AMD EPYC, Intel Xeon).", "r²SCAN relaxation in VASP, 2 runs (175 atoms): 1,507 to 1,949 s each on 32 vCPUs (Intel Xeon).", "r²SCAN force constants in VASP, 3 runs (175 atoms): 1,954 to 2,533 s each on 32 vCPUs (AMD EPYC, Intel Xeon).", "the T-matrix, and the Boltzmann equation in phono3py, 3 runs: 213 to 279 s each on 16 vCPUs (AMD EPYC, Intel Xeon).", "the scattering's phase shifts, for any resonances, 3 runs: 73 to 100 s each on 16 vCPUs (AMD EPYC).", "HSE06 relaxation in VASP, 2 runs (63 atoms): 806 to 1,504 s each on 16 vCPUs (AMD EPYC).", "HSE06 force constants in VASP, 5 runs (63 atoms): 1,678 to 2,595 s each on 16 vCPUs (AMD EPYC, Intel Xeon).", "PBEsol relaxation in VASP (63 atoms): 290 s on 16 vCPUs (AMD EPYC).", "PBEsol force constants in VASP (63 atoms): 1,349 s on 16 vCPUs (AMD EPYC)."]}